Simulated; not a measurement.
{"formula": "Fe4CoGe2", "space_group": "R-3m", "property": "magnetic moments under pressure", "method": {"name": "r²SCAN, from cells of slightly less and more volume with the shape and atoms relaxed, at 0 K", "program": "dft", "known_error": "In our tests of r²SCAN on three strongly magnetic metals, the net moment's fall with pressure was within 12% of the measured one in two of them, but three times too small in YFe₂, and in 29 crystals whose d ln m/d ln V was 1 or more, another meta-GGA found no magnetic order in half, and typically differed by a factor of two in the rest."}, "notes": ["The remaining notes are on the crystal's structure and ground state.", "r²SCAN puts the magnetic metals Cr, Fe and Co too low in energy beside many of their compounds, so one that has been made can seem unstable, most of all where that element is among its competing phases.", "r²SCAN can give a metal moments that are too large, or that the real one lacks, and can choose the wrong order."], "caution": "Some of these results are doubtful; see the notes after them.", "values": {"log_moment_slope_with_log_volume": 1.12, "hydrostatic_bulk_modulus_GPa": 132}, "structure": {"cell": {"a": 4.052, "c": 17.918}, "sites": [["Fe", "6c", 0, 0, 0.1363], ["Fe", "6c", 0, 0, 0.4324], ["Co", "3a", 0, 0, 0], ["Ge", "6c", 0, 0, 0.2768]], "relaxed_in": "r²SCAN", "starting_structure": "a calculated one from the Alexandria database"}, "ground_state": {"method": "r²SCAN", "program": "dft", "energy_above_hull_meV_per_atom": 100, "magnetic_order": "ferromagnetic"}, "notes_on_the_results": {"notes": ["With 2% less and more volume (steps of 0.02 in ln V), and the shape and atoms relaxed, in the same magnetic order, the pressure changes by +2.80 and −2.49 GPa, which is a bulk modulus of 132 GPa. Each 1% of volume changes a by 0.30% and c by 0.39%.", "The integral of the spin density's size, which is 1.78 μB per atom, changes by −2.28% when squeezed and by +2.20% when stretched, so d ln m/d ln V is 1.12. The net moment changes by −0.260 and +0.254 μB per formula unit.", "Its elastic constants give a hydrostatic bulk modulus of 140 GPa instead, so the modulus and any slopes are rough."]}, "run_times": {"this_property": ["r²SCAN relaxation in a fixed cell, 7 runs (7 atoms, 1,323 k-points, spin-polarised): from 17 s (3 steps) to 32 s (4 steps) on 16 vCPUs (AMD EPYC), summing to 2.5 min."]}}